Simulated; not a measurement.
{"formula": "V4O3F9", "space_group": "P1", "property": "band gap", "method": {"name": "HSE06, without phonons or spin–orbit coupling", "program": "dft", "known_error": "In our tests on seven magnetic oxides of Ti or V, HSE06's gap was 0.9 to 2.2 eV wider than the measured one."}, "notes": ["The least direct gap is taken within one spin.", "HSE06's band edges were sought on its k-mesh, at points where the ground state's bands lie at or near their edges, and where its own levels pointed to a narrower gap. So a place that symmetry doesn't fix is usually taken from those bands, and is only rough.", "Excitations within a partly filled d shell can absorb light far below this gap.", "Coordinates of k are in the reciprocal axes of the conventional cell.", "The remaining notes are on the crystal's structure and ground state.", "r²SCAN+U can choose the wrong magnetic order, or give one to a crystal that really has none."], "caution": "The crystal's structure or ground state is in some doubt; see the notes after the results.", "values": {"band_gap_eV": 2.83, "gap_type": "indirect", "valence_top_at": "near k = (0.38, 0.33, −0.04)", "conduction_bottom_at": "zone-boundary point k = (0, 0, 0.5)", "least_direct_gap_eV": 3.02, "least_direct_gap_at": "zone-boundary point k = (0.5, −0.5, 0.5)", "sizes_of_the_largest_moments_within_atomic_spheres_μB": {"V": 1.49, "O": 0.17}}, "structure": {"cell": {"a": 5.102, "b": 5.323, "c": 7.399, "alpha": 92.54, "beta": 90.24, "gamma": 90.41}, "sites": [["V", "1a", 0, 0, 0], ["V", "1a", 0.0041, 0.0253, 0.5094], ["V", "1a", 0.4733, 0.4812, 0.0022], ["V", "1a", 0.5137, 0.5166, 0.4974], ["O", "1a", 0.1862, 0.2718, 0.5431], ["O", "1a", 0.251, 0.1877, 0.9661], ["O", "1a", 0.758, 0.7006, 0.4629], ["F", "1a", 0.0771, 0.9611, 0.2556], ["F", "1a", 0.1745, 0.6834, 0.9466], ["F", "1a", 0.2613, 0.7737, 0.5663], ["F", "1a", 0.3735, 0.4964, 0.2537], ["F", "1a", 0.5776, 0.4737, 0.7531], ["F", "1a", 0.6866, 0.7894, 0.0446], ["F", "1a", 0.6829, 0.196, 0.4457], ["F", "1a", 0.7679, 0.282, 0.0634], ["F", "1a", 0.8679, -0.0032, 0.7523]], "relaxed_in": "r²SCAN+U (U = 1 eV on V)", "starting_structure": "a calculated one from the Alexandria database"}, "ground_state": {"method": "r²SCAN+U", "program": "dft", "energy_above_hull_meV_per_atom": 16, "band_gap_eV": 1.39, "magnetic_order": "ferrimagnetic"}, "notes_on_the_results": {"notes": ["Both edges belong to the majority spin.", "The remaining notes are on the crystal's structure and ground state.", "Another structure of this formula, one from the Materials Project in space group P1 too but with its atoms arranged differently, lies 16 meV per atom below the crystal."]}, "run_times": {"this_property": ["HSE06 single point with band energies (16 atoms, 32 k-points, bands at 1 k-point, spin-polarised): 95 s on 16 vCPUs (Intel Xeon)."]}}